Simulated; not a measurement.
{"formula": "AgBSe2", "space_group": "P-1", "property": "orbital make-up of the electronic states", "method": {"name": "r²SCAN+rVV10, with Löwdin's projections of the states", "program": "our DFT code", "known_error": "In our tests on 61 crystals, our DFT code and VASP agreed within 0.05 eV on a centre and 1 point on a share nine times in ten, but another choice of orbitals often changes a share by 10 to 60% of itself, and typically moves a centre by 0.1 eV, or by 0.3 for an early metal's d and 0.7 for a metal's p."}, "notes": ["Our DFT code projects the states on free atoms' orbitals, made orthogonal by Löwdin's method, and our own script averages over energy, so counts and shares are approximate.", "A shell's centre is the mean energy of the middle 80% of its filled states, over all its element's atoms, and its marks are the means around their 10% and 90% points. Its count includes its share of the bonds, so a formally empty shell has one too.", "Energies are from the valence-band top, and states are counted down to −12 eV, or −17 for B 2p and Se 4p. A shell may have gaps between its marks, so its centre is a mean and needn't be a level. Weight in a distant band can pull a mark far out, and the centre too.", "The shares of the highest filled and the lowest empty state are means over any states that are degenerate with them. Those within 0.3 eV can differ, since a flatter band nearby can outweigh that state.", "The rest of the states lies in shells that aren't named, such as most elements' outer s, or in no orbital, as between the atoms. Most metals' empty p shells aren't projected on, so their neighbours' counts and shares take in part of that weight.", "These states are calculated without spin–orbit coupling, which would split Se 4p.", "The remaining notes are on the crystal's structure and ground state.", "r²SCAN+rVV10 puts Cu's and Ag's filled d levels too high, so such a compound's gap is typically 0.6 to 1.1 eV too narrow, and can close."], "caution": "The crystal's structure or ground state is in some doubt; see the notes after the results.", "structure": {"cell": {"a": 5.354, "b": 5.692, "c": 6.169, "alpha": 93.74, "beta": 90.78, "gamma": 100.59}, "sites": [["Ag", "2i", 0.1284, 0.3733, 0.1389], ["B", "2i", 0.1253, 0.1866, 0.5978], ["Se", "2i", 0.2178, -0.0046, 0.3367], ["Se", "2i", 0.3028, 0.4732, 0.7438]], "relaxed_in": "r²SCAN+rVV10", "starting_structure": "a calculated one from the Alexandria database"}, "values": {"filled_shells": {"Ag 4d": {"electrons_per_atom": 9.9, "centre_eV": -3.5, "lower_mark_eV": -4.6, "upper_mark_eV": -2.1}, "B 2p": {"electrons_per_atom": 2.3, "centre_eV": null, "lower_mark_eV": null, "upper_mark_eV": -1.8}, "Se 4p": {"electrons_per_atom": 4.3, "centre_eV": -3.26, "lower_mark_eV": -6.5, "upper_mark_eV": -0.8}}, "shares_within_0.3_eV_of_the_valence_band_top_percent": {"Se 4p": 77, "Ag 4d": 18, "B 2p": 2, "the rest": 4}, "shares_within_0.3_eV_of_the_conduction_band_bottom_percent": {"B 2p": 53, "Se 4p": 18, "Ag 4d": 1, "the rest": 27}, "shares_of_the_highest_filled_state_percent": {"Se 4p": 80, "Ag 4d": 17, "the rest": 3}, "shares_of_the_lowest_empty_state_percent": {"B 2p": 48, "Se 4p": 16, "Ag 4d": 1, "the rest": 34}}, "ground_state": {"method": "r²SCAN+rVV10", "program": "our DFT code", "energy_above_hull_meV_per_atom": 126, "magnetic_order": "none"}, "notes_on_the_results": {"notes": ["Part of B 2p lies far down, among the s bands, which pull its lower mark down to −13.7 eV, and can pull its centre too, which comes out at −6.01 eV, so neither is given as a value.", "The remaining notes are on the crystal's structure and ground state.", "Another structure of this formula, one built by analogy with a form of CuBSe₂, in space group I-42d, lies 81 meV per atom below the crystal."]}, "run_times": {"this_property": ["Our DFT code, r²SCAN+rVV10 single point with density of states (8 atoms, 100 k-points, 990-point k-mesh for the density of states): 45 s on 16 vCPUs (Intel Xeon)."]}}